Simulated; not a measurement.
{"formula": "MoNi6Au", "space_group": "P4/mmm", "property": "magnetic moments under pressure", "method": {"name": "r²SCAN, from cells of slightly less and more volume with the shape and atoms relaxed, at 0 K", "program": "dft", "known_error": "In our tests of r²SCAN on three strongly magnetic metals, the net moment's fall with pressure was within 12% of the measured one in two of them, but three times too small in YFe₂, and in 29 crystals whose d ln m/d ln V was 1 or more, another meta-GGA found no magnetic order in half, and typically differed by a factor of two in the rest."}, "notes": ["The values leave out spin–orbit coupling."], "caution": "The crystal's structure or ground state is in some doubt; see the notes after the results.", "values": {"log_moment_slope_with_log_volume": 15.0, "hydrostatic_bulk_modulus_GPa": 222}, "structure": {"cell": {"a": 3.621, "c": 7.245}, "sites": [["Mo", "1a", 0, 0, 0], ["Ni", "1c", 0.5, 0.5, 0], ["Ni", "1d", 0.5, 0.5, 0.5], ["Ni", "4i", 0, 0.5, 0.2372], ["Au", "1b", 0, 0, 0.5]], "relaxed_in": "r²SCAN", "starting_structure": "a guess, made by putting other elements into a known structure and scaling its cell"}, "ground_state": {"method": "r²SCAN", "program": "dft", "energy_above_hull_meV_per_atom": 47, "magnetic_order": "antiferromagnetic", "kind_of_order_is_decided_in_this_method": false}, "notes_on_the_results": {"notes": ["With 2% less and more volume (steps of 0.02 in ln V), and the shape and atoms relaxed, in the same magnetic order, the pressure changes by +4.67 and −4.19 GPa, which is a bulk modulus of 222 GPa. Each 1% of volume changes a by 0.33% and c by 0.33%.", "The integral of the spin density's size, which is 0.07 μB per atom, changes by −25.96% when squeezed and by +34.09% when stretched, so d ln m/d ln V is 15.01.", "The remaining notes are on the crystal's structure and ground state.", "The magnetic order is undecided, since the lowest states are too close to rank with confidence. DFT often gives a metal weak moments that the real one lacks, so this one's may not be real."]}, "run_times": {"this_property": ["r²SCAN relaxation in a fixed cell, 5 runs (16 atoms, 484 k-points, spin-polarised): from 33 s (1 step) to 54 s (3 steps) on 16 vCPUs (AMD EPYC), summing to 3.6 min."]}}